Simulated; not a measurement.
{"material": "amorphous SiO₂/largely crystalline HfO₂ with an oxide layer of 50% Nd and 50% Sc, at 3.6×10¹⁴ cations/cm²", "family": "thinner and thicker dipole layers between amorphous silica and largely crystalline hafnia", "design": {"dopant": "Sc", "codopant": "Nd", "share": 50, "cations": 4}, "added_cations_1e14_per_cm2": {"Nd": 1.81, "Sc": 1.81}, "method": "Learned potentials made this structure. NEP89 quenched the two films, and PET-MAD relaxed them, and then, with every mass set to 25 u, melted the middle of the stack at 5000 K, held it at 3200 K for 4.5 ps, cooled it to 1400 K in 9 ps and then to 100 K, and relaxed it. r²SCAN in our DFT code at 500 eV (PAW, Γ point, dipole correction) then relaxed it for up to 12 steps, towards 0.12 eV/Å. Atoms tagged 0 stayed where the potentials put them, and those tagged 2 moved as one body. The undoped stacks' and crystalline oxides' values were calculated beforehand in our DFT code, with the same PAW files. A threshold shift is the vacuum step of a blank, which is the same stack with a layer of HfO₂, less this stack's. The learned potential is poor for open 4f shells, so it melted La in place of Nd, and only the DFT relaxation tells the two apart. There Nd is trivalent, with its 4f electrons held in the core, so their levels are left out of the gap. The blank's layer has as many cations as this one. What HSE06 adds to the blank is taken from a blank with eight. No cell was tested for whether bonds still join the silica to the hafnia.", "check_against_measurements": "At this dose the method failed its check. With La, Al and Y, mean shifts from the blank were 0.165 V off, where predicting no shift gives 0.166, though the three came out in the measured order. From the stack with no layer, which wasn't the check's zero, they were 0.05 V off. The measured values were interpolated or scaled from other doses, and the other elements and quantities are unchecked at this one. No measured shift was compared for Nd. Measured with Sc alone, in other stacks: −0.05 V for a whole film of its oxide, with fixed charge taken out (Adachi et al., ECS Transactions 11(4), 157, 2007).", "limits": "There is no silicon channel, gate metal or fixed charge, and the layer was put at the interface by hand. The potentials have no explicit long-range electrostatics. PET-MAD's energies favour large dipoles more than r²SCAN's do, so it probably exaggerates differences between layers. The slab's free faces can set its gap. The melt's height is fixed by an assumed volume for each oxide, which the added thickness mostly repeats.", "note": "This is one small glass. Its step scatters from glass to glass by 0.6 to 1.2 V, depending on the layer, so only the mean of many is a prediction. A state's shares are as our DFT code divides it among the atoms, and another division would give other shares.", "caution": "Some of these results are doubtful; see the notes after them.", "zero_of_the_shifts": "The blank only adds HfO₂ to HfO₂, which should shift nothing, yet its vacuum step lies 0.21 ± 0.05 V from that of the stack with no layer, for an unknown cause. So the zero of these shifts is unsure by about that much, and those from the blank were mostly more negative than the measured ones.", "threshold_shift_of_all_cells_V": {"mean": -0.239, "standard_error": 0.07, "cells": 127, "mean_from_the_stack_with_no_layer": -0.028}, "r2SCAN": {"vacuum_step_hafnia_less_silica_eV": -1.318, "slab_gap_eV": 4.325, "highest_filled_state_shares": {"Si": 0.02, "O": 0.95, "Hf": 0.02, "Sc": 0.0, "Nd": 0.01}, "lowest_empty_state_shares": {"Si": 0.0, "O": 0.39, "Hf": 0.6, "Sc": 0.0, "Nd": 0.0}, "threshold_shift_V": 0.156, "largest_force_left_eV_per_angstrom": 0.108, "dopants": {"Nd": {"effective_coordination_number": 4.67, "oxygen_bond_angstrom": 2.365, "share_of_its_oxygens_on_Si": 0.55, "share_of_its_oxygens_on_Hf": 0.64}, "Sc": {"effective_coordination_number": 4.64, "oxygen_bond_angstrom": 2.051, "share_of_its_oxygens_on_Si": 0.56, "share_of_its_oxygens_on_Hf": 0.56}}, "Si_O_Si_bridges": 43, "oxygens_on_one_Si": 10, "O_O_bonds": 0}, "structure_from_the_learned_potentials": {"cell_angstrom": [10.5, 10.5, 28.0], "elements": "Si Si O O Si O O Si O Si Si Si O O O O Si Si O O O O Si O O O O O Si O Si O O O O O Si O Si O Si O O O O O O O O O Si O Si Si Si Si O Si O O O O O Si Si O O O O O O Si O Hf O Hf O O O O O O O O O Hf O Hf Hf O O O O O O Hf Hf O Hf Hf O O O O O O Hf Hf O Hf Hf Hf O O Hf O Hf O O Hf O Hf O O Hf Hf O Hf O O O O O O Hf O O O O Hf O Hf O O Sc O O Nd O Nd O Sc O O", "tags": "0110000100011010001011010101101001010110101110000001011100011110110101012221211111212112122112121111211222211121222122222222121122211122112211111111111111", "positions_angstrom": [[4.136, 7.156, 6.425], [7.885, 9.61, 12.936], [8.986, 4.811, 11.088], [8.192, 3.64, 8.743], [0.783, 10.255, 6.077], [3.46, 0.611, 9.109], [5.888, 6.121, 8.643], [3.829, 6.649, 11.778], [10.328, 5.417, 8.022], [1.398, 2.364, 6.57], [1.23, 7.497, 5.996], [8.404, 7.04, 14.551], [8.64, 9.396, 11.454], [1.045, 3.868, 6.146], [2.668, 2.785, 10.301], [9.166, 0.664, 8.942], [3.33, 0.616, 7.501], [4.938, 7.411, 9.04], [7.676, 8.164, 13.635], [4.761, 0.127, 6.962], [3.676, 5.094, 11.162], [8.414, 5.731, 13.557], [5.347, 4.935, 7.621], [3.261, 0.433, 11.68], [4.253, 4.158, 8.53], [9.933, 7.422, 14.956], [7.31, 9.97, 7.178], [1.109, 6.197, 10.033], [9.028, 7.925, 10.932], [4.71, 5.647, 6.306], [8.759, 3.452, 10.247], [0.608, 2.029, 7.951], [0.932, 1.259, 5.441], [1.1, 0.616, 10.189], [3.703, 7.352, 7.984], [2.344, 7.377, 11.926], [5.804, 9.42, 7.246], [5.166, 2.974, 10.69], [6.314, 2.136, 14.74], [8.168, 1.87, 6.796], [0.021, 1.455, 9.339], [9.794, 10.191, 6.673], [6.443, 10.258, 12.783], [7.696, 2.564, 11.098], [4.308, 6.651, 13.326], [0.265, 6.257, 5.552], [1.03, 7.616, 7.625], [5.348, 8.243, 6.178], [2.071, 10.156, 7.095], [5.714, 8.797, 8.75], [7.937, 3.423, 7.17], [10.168, 2.714, 10.266], [8.584, 0.428, 7.42], [2.652, 1.121, 10.403], [3.907, 3.818, 10.112], [1.043, 6.39, 11.647], [6.418, 3.913, 6.993], [10.377, 4.962, 6.459], [2.784, 7.264, 5.568], [4.614, 7.439, 10.618], [10.29, 7.448, 11.917], [7.746, 6.977, 11.216], [7.829, 1.676, 14.955], [0.256, 6.779, 8.79], [6.354, 3.158, 11.75], [6.528, 4.747, 12.031], [2.973, 2.084, 6.872], [9.575, 7.73, 9.412], [0.846, 8.879, 5.226], [1.166, 5.16, 12.64], [8.918, 4.305, 6.215], [7.91, 5.589, 12.038], [3.509, 0.384, 22.71], [10.129, 7.381, 21.247], [5.995, 2.132, 20.947], [8.757, 5.785, 18.64], [5.993, 5.631, 20.954], [4.773, 7.376, 19.064], [1.62, 3.135, 15.622], [6.842, 2.503, 18.173], [4.599, 5.696, 16.973], [10.328, 9.047, 16.96], [0.744, 9.13, 20.954], [6.94, 5.266, 18.012], [0.741, 5.632, 20.96], [0.716, 7.225, 16.793], [8.222, 0.128, 17.363], [2.216, 2.132, 22.339], [2.799, 1.295, 15.49], [8.758, 3.88, 22.715], [8.718, 2.137, 20.751], [2.778, 0.267, 17.421], [9.898, 0.423, 19.216], [3.471, 2.139, 20.755], [4.771, 8.548, 16.697], [10.129, 3.881, 21.244], [3.375, 1.963, 18.622], [1.859, 5.409, 17.363], [0.598, 3.779, 17.213], [8.658, 1.972, 18.578], [5.994, 9.13, 20.951], [7.651, 7.731, 18.441], [9.602, 3.879, 19.008], [3.47, 9.129, 20.758], [3.507, 3.881, 22.713], [8.716, 5.63, 20.758], [2.215, 5.63, 22.343], [3.705, 9.205, 18.361], [0.866, 0.516, 15.139], [9.116, 9.181, 18.527], [2.215, 9.13, 22.342], [9.329, 0.623, 15.714], [8.758, 0.384, 22.705], [8.756, 7.381, 22.717], [7.464, 9.13, 22.339], [10.099, 7.333, 19.057], [10.132, 0.382, 21.238], [6.316, 3.88, 22.764], [3.466, 5.63, 20.757], [7.466, 2.132, 22.335], [3.506, 7.38, 22.712], [4.882, 0.382, 21.24], [6.319, 0.383, 22.765], [1.066, 3.88, 22.771], [3.361, 5.864, 18.577], [7.464, 5.63, 22.342], [9.892, 5.586, 16.989], [5.644, 3.793, 17.303], [1.069, 0.382, 22.765], [1.066, 7.383, 22.774], [6.316, 7.382, 22.767], [3.959, 2.597, 16.836], [4.626, 0.351, 19.174], [1.629, 2.82, 18.546], [4.878, 3.881, 21.239], [8.718, 9.127, 20.756], [4.37, 3.932, 19.046], [2.065, 7.542, 15.279], [0.744, 2.133, 20.951], [4.879, 7.379, 21.241], [3.254, 2.224, 13.77], [6.144, 7.088, 17.305], [6.052, 3.594, 15.381], [5.176, 1.024, 15.082], [4.62, 0.57, 13.11], [3.278, 9.856, 14.297], [5.969, 2.372, 13.097], [2.784, 4.362, 14.03], [9.707, 2.288, 16.864], [0.899, 9.144, 13.744], [9.14, 10.19, 13.857], [3.907, 8.079, 14.88], [7.326, 6.881, 15.752], [2.306, 7.734, 18.192]]}, "structure_after_r2SCAN": {"cell_angstrom": [10.5, 10.5, 28.0], "elements": "Si Si O O Si O O Si O Si Si Si O O O O Si Si O O O O Si O O O O O Si O Si O O O O O Si O Si O Si O O O O O O O O O Si O Si Si Si Si O Si O O O O O Si Si O O O O O O Si O Hf O Hf O O O O O O O O O Hf O Hf Hf O O O O O O Hf Hf O Hf Hf O O O O O O Hf Hf O Hf Hf Hf O O Hf O Hf O O Hf O Hf O O Hf Hf O Hf O O O O O O Hf O O O O Hf O Hf O O Sc O O Nd O Nd O Sc O O", "tags": "0110000100011010001011010101101001010110101110000001011100011110110101012221211111212112122112121111211222211121222122222222121122211122112211111111111111", "positions_angstrom": [[4.136, 7.156, 6.425], [7.883, 9.683, 12.833], [8.998, 4.84, 11.056], [8.192, 3.64, 8.743], [0.783, 10.255, 6.077], [3.46, 0.611, 9.109], [5.888, 6.121, 8.643], [3.798, 6.631, 11.757], [10.328, 5.417, 8.022], [1.398, 2.364, 6.57], [1.23, 7.497, 5.996], [8.38, 7.125, 14.451], [8.597, 9.454, 11.341], [1.045, 3.868, 6.146], [2.657, 2.771, 10.285], [9.166, 0.664, 8.942], [3.33, 0.616, 7.501], [4.938, 7.411, 9.04], [7.659, 8.231, 13.515], [4.761, 0.127, 6.962], [3.636, 5.074, 11.156], [8.403, 5.794, 13.491], [5.347, 4.935, 7.621], [3.224, 0.409, 11.659], [4.253, 4.158, 8.53], [9.901, 7.529, 14.86], [7.31, 9.97, 7.178], [1.104, 6.217, 10.036], [9.016, 7.981, 10.876], [4.71, 5.647, 6.306], [8.775, 3.467, 10.24], [0.608, 2.029, 7.951], [0.932, 1.259, 5.441], [1.086, 0.602, 10.168], [3.703, 7.352, 7.984], [2.343, 7.428, 11.892], [5.804, 9.42, 7.246], [5.17, 2.981, 10.642], [6.294, 2.194, 14.661], [8.168, 1.87, 6.796], [0.014, 1.456, 9.334], [9.794, 10.191, 6.673], [6.446, 10.344, 12.706], [7.71, 2.588, 11.093], [4.239, 6.596, 13.315], [0.265, 6.257, 5.552], [1.03, 7.616, 7.625], [5.348, 8.243, 6.178], [2.071, 10.156, 7.095], [5.714, 8.797, 8.75], [7.937, 3.423, 7.17], [10.178, 2.721, 10.26], [8.584, 0.428, 7.42], [2.632, 1.109, 10.388], [3.89, 3.806, 10.096], [1.022, 6.466, 11.638], [6.418, 3.913, 6.993], [10.377, 4.962, 6.459], [2.784, 7.264, 5.568], [4.612, 7.417, 10.618], [10.288, 7.552, 11.882], [7.749, 7.01, 11.144], [7.809, 1.724, 14.83], [0.256, 6.779, 8.79], [6.354, 3.193, 11.697], [6.522, 4.787, 11.952], [2.973, 2.084, 6.872], [9.574, 7.744, 9.37], [0.846, 8.879, 5.226], [1.127, 5.246, 12.635], [8.918, 4.305, 6.215], [7.906, 5.63, 11.972], [3.464, 0.501, 22.571], [10.084, 7.499, 21.107], [5.95, 2.249, 20.807], [8.711, 5.888, 18.503], [5.948, 5.748, 20.814], [4.742, 7.487, 18.934], [1.608, 3.252, 15.498], [6.807, 2.616, 18.041], [4.548, 5.807, 16.834], [10.289, 9.172, 16.828], [0.698, 9.247, 20.815], [6.885, 5.382, 17.9], [0.696, 5.75, 20.821], [0.66, 7.319, 16.735], [8.172, 0.235, 17.244], [2.171, 2.25, 22.199], [2.751, 1.387, 15.374], [8.712, 3.998, 22.576], [8.673, 2.254, 20.612], [2.736, 0.369, 17.3], [9.859, 0.537, 19.078], [3.426, 2.256, 20.615], [4.74, 8.654, 16.574], [10.083, 3.999, 21.104], [3.329, 2.073, 18.492], [1.79, 5.52, 17.295], [0.55, 3.878, 17.074], [8.621, 2.085, 18.439], [5.948, 9.248, 20.812], [7.617, 7.84, 18.32], [9.57, 3.988, 18.869], [3.424, 9.247, 20.619], [3.462, 3.998, 22.574], [8.67, 5.748, 20.619], [2.17, 5.748, 22.204], [3.673, 9.32, 18.229], [0.84, 0.607, 15.018], [9.07, 9.299, 18.39], [2.17, 9.247, 22.202], [9.316, 0.695, 15.601], [8.712, 0.501, 22.566], [8.711, 7.499, 22.577], [7.419, 9.247, 22.2], [10.071, 7.438, 18.895], [10.087, 0.499, 21.099], [6.271, 3.998, 22.625], [3.421, 5.748, 20.617], [7.421, 2.25, 22.196], [3.461, 7.498, 22.572], [4.836, 0.5, 21.101], [6.273, 0.501, 22.625], [1.021, 3.997, 22.631], [3.327, 5.979, 18.45], [7.419, 5.748, 22.202], [9.831, 5.682, 16.853], [5.603, 3.903, 17.18], [1.024, 0.5, 22.625], [1.021, 7.501, 22.635], [6.271, 7.499, 22.628], [3.927, 2.708, 16.712], [4.587, 0.462, 19.038], [1.579, 2.902, 18.388], [4.833, 3.998, 21.1], [8.673, 9.245, 20.617], [4.329, 4.043, 18.916], [2.007, 7.645, 15.213], [0.699, 2.251, 20.812], [4.834, 7.497, 21.101], [3.239, 2.266, 13.648], [6.11, 7.197, 17.194], [6.055, 3.667, 15.28], [5.15, 1.096, 15.015], [4.608, 0.616, 13.044], [3.245, 9.904, 14.223], [5.932, 2.43, 13.036], [2.768, 4.403, 13.915], [9.677, 2.384, 16.724], [0.874, 9.178, 13.732], [9.151, 10.237, 13.745], [3.855, 8.132, 14.805], [7.302, 6.983, 15.651], [2.28, 7.845, 18.085]]}, "notes_on_the_results": {"known_limit": "Where our DFT code holds a lanthanide's 4f shell in the core, it uses pslibrary's PAW files with an added f projector. That projector was set by agreement with VASP, so a repeat in VASP isn't wholly independent. "}, "run_times": ["melt and quench of 2 cells with the learned potential PET-MAD, 64 runs (154 atoms): 2,997 to 4,966 s each on 4 vCPUs (AMD EPYC, Intel Xeon).", "r²SCAN relaxation in our DFT code, 128 runs (154 atoms): 98 to 805 s each on 16 vCPUs (AMD EPYC, Intel Xeon).", "HSE06 single point in our DFT code, 4 runs (154 atoms): 372 to 585 s each on 16 vCPUs (AMD EPYC)."]}